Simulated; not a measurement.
{"formula": "Co3Se4", "space_group": "C2/m", "property": "magnetic moments under pressure", "method": {"name": "r²SCAN, from cells of slightly less and more volume with the shape and atoms relaxed, at 0 K", "program": "dft", "known_error": "In our tests of r²SCAN on three strongly magnetic metals, the net moment's fall with pressure was within 12% of the measured one in two of them, but three times too small in YFe₂, and in 29 crystals whose d ln m/d ln V was 1 or more, another meta-GGA found no magnetic order in half, and typically differed by a factor of two in the rest."}, "notes": ["The remaining notes are on the crystal's structure and ground state.", "A real form can lie above another if it is made at high pressure or temperature. DFT can also misrank two forms, as r²SCAN puts rutile above anatase, and hcp Co above bcc.", "r²SCAN can give a metal moments that are too large, or that the real one lacks, and can choose the wrong order."], "caution": "The crystal's structure or ground state is in some doubt; see the notes after the results.", "structure": {"cell": {"a": 12.323, "b": 3.57, "c": 6.181, "beta": 119.66}, "sites": [["Co", "2a", 0, 0, 0], ["Co", "4i", 0.2544, 0, 0.2438], ["Se", "4i", 0.1337, 0, 0.8035], ["Se", "4i", 0.3633, 0, 0.6968]], "relaxed_in": "r²SCAN", "starting_structure": "a measured one from the Crystallography Open Database"}, "values": {"log_moment_slope_with_log_volume": 0.74, "hydrostatic_bulk_modulus_GPa": 78.0}, "ground_state": {"method": "r²SCAN", "program": "dft", "energy_above_hull_meV_per_atom": 36, "magnetic_order": "antiferromagnetic"}, "notes_on_the_results": {"notes": ["With 2% less and more volume (steps of 0.02 in ln V), and the shape and atoms relaxed, in the same magnetic order, the pressure changes by +1.63 and −1.49 GPa, which is a bulk modulus of 78.0 GPa. Each 1% of volume changes a by 0.43%, b by 0.16% and c by 0.23%, and the angles too.", "The integral of the spin density's size, which is 0.41 μB per atom, changes by −1.55% when squeezed and by +1.39% when stretched, so d ln m/d ln V is 0.74.", "The remaining notes are on the crystal's structure and ground state.", "The crystal lies 36 meV per atom above another structure of this formula, one from the Materials Project in space group Fd-3m.", "The ground state's bands, in r²SCAN, touch or overlap only slightly, and that functional can close a real gap."]}, "run_times": {"this_property": ["r²SCAN relaxation in a fixed cell, 9 runs (14 atoms, 384 k-points, spin-polarised): from 92 s (3 steps) to 2.7 min (4 steps) on 16 vCPUs (AMD EPYC), summing to 19 min."]}}